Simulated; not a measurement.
{"formula": "Cu2NiBS4", "space_group": "I-4", "property": "plasma frequency and Fermi velocity", "method": {"name": "r²SCAN", "program": "The DFT code and BoltzTraP2 26.3.1", "known_error": "In our tests on 28 metals, its plasma frequencies missed the measured ones by 13% in the median and were mostly too high, most of all in the magnets Fe and FeSn, at 1.7 and 2.6 times the measured."}, "notes": ["BoltzTraP2 interpolated the bands from 332 irreducible k-points. The sums over the Fermi surface are at 300 K, without spin–orbit coupling. The plasma frequency is Drude's, unscreened. All electrons are taken to have one mean free path λ, which isn't calculated. Correlations that make electrons heavier are left out.", "These are the figures of the magnetic order that is given, and can change much with that order.", "The remaining notes are on the crystal's structure and ground state.", "A non-collinear magnetic order, of which none was calculated, may be lower.", "Without a U, r²SCAN can turn an insulating sulfide or selenide with moments into a metal, as r²SCAN did GaV₄S₈ in our tests, though most such metals had no gap in HSE06 either.", "r²SCAN can give a metal moments that are too large, or that the real one lacks, and can choose the wrong order."], "caution": "Some of these results are doubtful; see the notes after them.", "structure": {"cell": {"a": 5.02, "c": 9.869}, "sites": [["Cu", "2a", 0, 0, 0], ["Cu", "2c", 0, 0.5, 0.25], ["Ni", "2b", 0, 0, 0.5], ["B", "2d", 0, 0.5, 0.75], ["S", "8g", 0.217, 0.2749, 0.6354]], "relaxed_in": "r²SCAN", "starting_structure": "a calculated one from the Alexandria database"}, "values": {"plasma_frequency_eV": 0.81, "rms_fermi_velocity_1e5_m_per_s": 1.5, "resistivity_times_mean_free_path_1e-16_ohm_m2": 125, "lowest_plasma_frequency_eV": 0.63, "highest_plasma_frequency_eV": 0.89, "resistivity_times_mean_free_path_along_best_axis_1e-16_ohm_m2": 112, "resistivity_times_mean_free_path_along_worst_axis_1e-16_ohm_m2": 160}, "ground_state": {"method": "r²SCAN", "program": "dft", "energy_above_hull_meV_per_atom": 5, "magnetic_order": "antiferromagnetic"}, "notes_on_the_results": {"notes": ["The plasma frequency is 0.89 eV in the ab plane and 0.63 along c, with a root mean square of 0.81. On their own k-mesh, these sums have 0.17 states per eV and atom at the Fermi level.", "The resistivity times λ is 112 × 10⁻¹⁶ Ω m² in the ab plane and 160 along c, with a harmonic mean of 125.", "In this method it has few carriers, whose number rests on a slight overlap of the bands, so these figures are only rough."]}, "run_times": {"this_property": ["r²SCAN single point with band energies, 5 runs (16 atoms, 392 k-points, spin-polarised): from 34 s (bands at 52 k-points) to 1.8 min (bands at 320 k-points) on 16 vCPUs (AMD EPYC), summing to 6.2 min.", "BoltzTraP2, band interpolation and Boltzmann transport, 3 runs (16 atoms, 14 bands): from 4 s (52 irreducible k-points) to 5 s (153 irreducible k-points) on 4 vCPUs (AMD EPYC), summing to 13 s.", "Together these used 1.7 vCPU-hours."]}}